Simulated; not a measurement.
{"formula": "TiPd15Sn4", "space_group": "P4/mmm", "property": "optical response and colour of a metal", "method": {"name": "r²SCAN", "program": "dft", "known_error": "In our tests on 21 metals, its reflectance near 633 nm missed the measured one by 4 percentage points in the median, but by 19 to 28 in copper, TiN and AuAl₂, and in an earlier test by 38 in VN."}, "notes": ["The spectrum is that of independent particles, without local fields or spin–orbit coupling. The free electrons' damping isn't calculated, but taken as 0.1 eV. The transitions between bands are smeared by 0.1 eV, and their lifetimes, which would smooth peaks and dips, are left out.", "A reflectance is a flat surface's at normal incidence, and the colour is that of its mirror reflection in daylight. They and ε are means over polarisations. The film is free-standing and has that mean ε, and the sunlight is AM1.5G. The sphere is far smaller than the wavelength, and a value for a range is a mean over photon energy.", "The lowest plasmon is taken as the first energy at which ε₁ rises through zero with an ε₂ under 2, or under 5 if that zero is sharp."], "values": {"unscreened_plasma_energy_of_free_electrons_eV": 2.08, "least_unscreened_plasma_energy_over_polarisations_eV": 1.55, "polarisation_of_plasmon_and_onset": "across c", "lowest_plasmon_eV": null, "interband_onset_eV": null, "reflectance_percent": {"450 nm": 61, "550 nm": 67, "633 nm": 67, "650 nm": 67}, "permittivity_at_633_nm": {"ε1": -8.0, "ε2": 37}, "interband_ε2": {"0.5 eV": 52, "0.75 eV": 48, "1 eV": 46, "1.25 eV": 51, "1.5 eV": 48, "2 eV": 36, "3 eV": 14, "5 eV": 5.7}, "plasmonic_quality_−ε1/ε2_at_633_nm": 0.22, "colour_CIELAB": {"L*": 85, "a*": -1, "b*": 4, "C*": 5}, "sunlight_absorbed_by_an_opaque_piece_percent": 36, "daylight_through_a_10_nm_film_percent": 14, "width_of_hyperbolic_range_eV": 0.0, "absorption_of_a_small_sphere_in_water_um2_per_um3": {"400 to 700 nm": 12, "700 to 1350 nm": 2.7}, "mean_interband_ε2_from_800_to_2500_nm": 49}, "structure": {"cell": {"a": 3.981, "c": 19.89}, "sites": [["Ti", "1a", 0, 0, 0], ["Pd", "1c", 0.5, 0.5, 0], ["Pd", "2e", 0, 0.5, 0.5], ["Pd", "2h", 0.5, 0.5, 0.1959], ["Pd", "2h", 0.5, 0.5, 0.3984], ["Pd", "4i", 0, 0.5, 0.094], ["Pd", "4i", 0, 0.5, 0.2974], ["Sn", "2g", 0, 0, 0.1977], ["Sn", "2g", 0, 0, 0.3994]], "relaxed_in": "r²SCAN", "starting_structure": "a calculated one from the Alexandria database"}, "ground_state": {"method": "r²SCAN", "program": "dft", "energy_above_hull_meV_per_atom": 0, "magnetic_order": "none"}, "notes_on_the_results": {"notes": ["The free electrons' plasma energy is 2.08 eV (2.3 across c and 1.6 along c). The plasmon is given for light polarised across c, where the crystal conducts best. That polarisation's ε₁ first rises through zero at 0.27 eV, but with an ε₂ of 71 that is too damped to count as a plasmon. That polarisation has no plasmon up to 24 eV.", "Up to 8 eV, the mean ε₂ of the transitions between bands has a local peak of 51 at 1.3 eV. For light polarised across c, the ε₂ of the transitions between bands is already over 1 at 0.3 eV, the lowest energy that is looked at, so no onset is given.", "The absorption of a small sphere of it in water has no strong, clear peak between 0.5 and 5 eV, but rises to 80 μm² per μm³ by 5 eV. The sphere's plasmon needs ε₁ near −3.5 and a small ε₂."]}, "run_times": {"this_property": ["r²SCAN single point with independent-particle optics (20 atoms, 256 k-points, 128-point k-mesh for the optics, 347 bands, k·p interpolation between the k-points): 2.3 min on 16 vCPUs (Intel Xeon)."]}}